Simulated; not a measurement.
{"formula": "Hf3NiGe3", "space_group": "C2/m", "property": "Bader charges", "method": {"name": "r²SCAN, with Bader's analysis of the density", "program": "our DFT code", "known_error": "In our tests on over 100 crystals, our DFT code's and VASP's mean charges of an element differed by 0.01 e in the median, and by about 0.3 e at most, in perchlorates, where our DFT code's match a calculation with all the electrons."}, "notes": ["Sites are numbered by element in the order of the structure's list, and are given only where an element's atoms differ by 0.05 e or more.", "A Bader charge is not an oxidation state: in a salt it's usually smaller, and in an alloy it also counts how the atoms share the space.", "Our own script averages the atoms' charges, and gives any maximum of the density on a bond between two like atoms of a non-metal or metalloid to those atoms.", "Electrons between the atoms, as in an electride, count as an atom's unless the density has a maximum there.", "The values leave out spin–orbit coupling."], "values": {"mean_charges_e": {"Hf": 1.45, "Ni": -0.75, "Ge": -1.19}, "charges_of_unlike_sites_e": {"Hf1": 1.52, "Hf2": 1.39, "Hf3": 1.42, "Ge1": -0.75, "Ge2": -1.41, "Ge3": -1.42}, "mean_basin_volumes_Å3": {"Hf": 14.9, "Ni": 14.1, "Ge": 19.8}}, "structure": {"cell": {"a": 9.875, "b": 3.869, "c": 13.123, "beta": 109.75}, "sites": [["Hf", "4i", 0.019, 0, 0.3788], ["Hf", "4i", 0.1028, 0, 0.9195], ["Hf", "4i", 0.2429, 0, 0.2295], ["Ni", "4i", 0.2645, 0, 0.6115], ["Ge", "4i", 0.3573, 0, 0.4591], ["Ge", "4i", 0.3756, 0, 0.9247], ["Ge", "4i", 0.4777, 0, 0.7648]], "relaxed_in": "r²SCAN", "starting_structure": "a calculated one from the Alexandria database"}, "ground_state": {"method": "r²SCAN", "program": "our DFT code", "energy_above_hull_meV_per_atom": 17, "magnetic_order": "none"}, "run_times": {"this_property": ["Our DFT code, r²SCAN single point with Bader charges (14 atoms, 432 k-points): 53 s on 16 vCPUs (Intel Xeon)."]}}